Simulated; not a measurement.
{"formula": "MgB", "space_group": "Fmmm", "property": "plasma frequency and Fermi velocity", "method": {"name": "r²SCAN", "program": "The DFT code and BoltzTraP2 26.3.1", "known_error": "In our tests on 28 metals, its plasma frequencies missed the measured ones by 13% in the median and were mostly too high, most of all in the magnets Fe and FeSn, at 1.7 and 2.6 times the measured."}, "notes": ["BoltzTraP2 interpolated the bands from 1791 irreducible k-points. The sums over the Fermi surface are at 300 K, without spin–orbit coupling. The plasma frequency is Drude's, unscreened. All electrons are taken to have one mean free path λ, which isn't calculated. Correlations that make electrons heavier are left out."], "caution": "The crystal's structure or ground state is in some doubt; see the notes after the results.", "structure": {"cell": {"a": 3.131, "b": 5.397, "c": 12.017}, "sites": [["Mg", "8i", 0, 0, 0.1377], ["B", "8h", 0, 0.3326, 0]], "relaxed_in": "r²SCAN", "starting_structure": "a calculated one from the Alexandria database"}, "values": {"plasma_frequency_eV": 5.4, "rms_fermi_velocity_1e5_m_per_s": 8.17, "resistivity_times_mean_free_path_1e-16_ohm_m2": 15.2, "lowest_plasma_frequency_eV": 4.46, "highest_plasma_frequency_eV": 6.3, "resistivity_times_mean_free_path_along_best_axis_1e-16_ohm_m2": 11.9, "resistivity_times_mean_free_path_along_worst_axis_1e-16_ohm_m2": 20.9}, "ground_state": {"method": "r²SCAN", "program": "dft", "energy_above_hull_meV_per_atom": 18, "magnetic_order": "none"}, "notes_on_the_results": {"notes": ["The plasma frequency is 6.30 eV along a, 5.27 along b and 4.46 along c, with a root mean square of 5.40. On their own k-mesh, these sums have 0.21 states per eV and atom at the Fermi level.", "The resistivity times λ is 11.9 × 10⁻¹⁶ Ω m² along a, 15.1 along b and 20.9 along c, with a harmonic mean of 15.2.", "The remaining notes are on the crystal's structure and ground state.", "Another structure of this formula, one from Alexandria in space group R-3m, lies 7 meV per atom below the crystal."]}, "run_times": {"this_property": ["r²SCAN single point with band energies, 4 runs (4 atoms, 960 k-points): from 9 s (bands at 264 k-points) to 13 s (bands at 639 k-points) on 4 vCPUs (AMD EPYC), summing to 41 s.", "r²SCAN single point with band energies (4 atoms, 960 k-points, bands at 1,791 k-points): 9 s on 16 vCPUs (AMD EPYC).", "BoltzTraP2, band interpolation and Boltzmann transport, 3 runs (4 atoms, 4 bands): from 7 s (264 irreducible k-points) to 22 s (1,791 irreducible k-points) on 4 vCPUs (Intel Xeon), summing to 37 s.", "Together these used 7.6 vCPU-minutes."]}}